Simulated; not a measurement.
{"formula": "MgZrNiIr", "space_group": "F-43m", "property": "optical response and colour of a metal", "method": {"name": "r²SCAN", "program": "dft", "known_error": "In our tests on 21 metals, its reflectance near 633 nm missed the measured one by 4 percentage points in the median, but by 19 to 28 in copper, TiN and AuAl₂, and in an earlier test by 38 in VN."}, "notes": ["The spectrum is that of independent particles, without local fields or spin–orbit coupling. The free electrons' damping isn't calculated, but taken as 0.1 eV. The transitions between bands are smeared by 0.1 eV, and their lifetimes, which would smooth peaks and dips, are left out.", "A reflectance is a flat surface's at normal incidence, and the colour is that of its mirror reflection in daylight. They and ε are means over polarisations. The film is free-standing and has that mean ε, and the sunlight is AM1.5G. The sphere is far smaller than the wavelength, and a value for a range is a mean over photon energy. The dip is the lowest clear local minimum from 390 to 750 nm, and its place is only rough.", "The lowest plasmon is taken as the first energy at which ε₁ rises through zero with an ε₂ under 2, or under 5 if that zero is sharp. The strongest peak of energy loss can lie far higher. Over 8 eV ε₁ often grazes zero, so the plasmon can be many eV wide, and another zero could have counted. Its energy hasn't been tested against measurement."], "structure": {"cell": {"a": 6.319}, "sites": [["Mg", "4a", 0, 0, 0], ["Zr", "4b", 0.5, 0.5, 0.5], ["Ni", "4c", 0.25, 0.25, 0.25], ["Ir", "4d", 0.75, 0.75, 0.75]], "relaxed_in": "r²SCAN", "starting_structure": "a calculated one from the Alexandria database"}, "values": {"unscreened_plasma_energy_of_free_electrons_eV": 5.26, "lowest_plasmon_eV": 14.6, "interband_onset_eV": null, "reflectance_percent": {"450 nm": 39, "550 nm": 41, "633 nm": 39, "650 nm": 41}, "permittivity_at_633_nm": {"ε1": 1.3, "ε2": 9.7}, "dip_in_reflectance": {"wavelength_nm": 580, "reflectance_percent": 36}, "interband_ε2": {"0.5 eV": 68, "0.75 eV": 56, "1 eV": 36, "1.25 eV": 15, "1.5 eV": 11, "2 eV": 9.3, "3 eV": 15, "5 eV": 11}, "colour_CIELAB": {"L*": 70, "a*": -6, "b*": 0, "C*": 6}, "sunlight_absorbed_by_an_opaque_piece_percent": 42, "daylight_through_a_10_nm_film_percent": 35, "absorption_of_a_small_sphere_in_water_um2_per_um3": {"400 to 700 nm": 16, "700 to 1350 nm": 8.0}, "mean_interband_ε2_from_800_to_2500_nm": 36}, "ground_state": {"method": "r²SCAN", "program": "dft", "energy_above_hull_meV_per_atom": 26, "magnetic_order": "none"}, "notes_on_the_results": {"notes": ["The mean ε₁ first rises through zero at 1.87 eV, but with an ε₂ of 9.8 that is too damped to count as a plasmon. The lowest zero that is sharp, or has little loss, is the plasmon at 14.60 eV.", "Up to 8 eV, the mean ε₂ of the transitions between bands has local peaks of 72 at 0.6 eV, 16 at 2.4 eV and 16 at 3.1 eV. It is already over 1 at 0.3 eV, the lowest energy that is looked at, so no onset is given. A clear window, in which it stays under 1 just above the plasmon, is looked for only where the plasmon lies under 5 eV.", "Between 0.5 and 5 eV, a small sphere of it in water absorbs with its most prominent peak at 1.76 eV, where its cross-section for each volume is 19 μm² per μm³ and ε is −2.2 + 9.6i. By 5 eV that cross-section has risen further, to 48. The sphere's plasmon needs ε₁ near −3.5 and a small ε₂."]}, "run_times": {"this_property": ["r²SCAN single point with independent-particle optics (4 atoms, 1,024 k-points, 65 bands, k·p interpolation between the k-points): 26 s on 4 vCPUs (AMD EPYC)."]}}